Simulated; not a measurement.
{"formula": "NbOBr3", "space_group": "P-42_1m", "property": "second-order optical susceptibility", "method": {"name": "r²SCAN perturbation theory to third order, for the electrons at low frequency with the ions held, on the structure from r²SCAN+rVV10", "program": "The DFT code, with our own scripts for the figures over directions", "known_error": "In our tests on 17 crystals with gaps over 1.5 eV in r²SCAN, a main entry was typically 15% from the one measured with infrared light and at worst 3 times it, in NaNO₂, and small entries were far rougher."}, "notes": ["The response has local fields but no excitons, and keeps r²SCAN's own gap, which is about 2.2 eV on its k-mesh, though a mesh can miss the band edges.", "d is half of χ⁽²⁾, in Voigt's notation with x, y and z along a, b and c. Symmetry, and Kleinman's at low frequency, gives the entries that aren't listed, and all change sign in the inverted crystal.", "A powder's d is Kurtz and Perry's root mean square over orientations, which ignores phase matching. The largest d is a size, without its sign.", "Miller's ratio is the powder's d over the cube of the mean linear susceptibility.", "The remaining notes are on the crystal's structure and ground state.", "The gap of a halide in r²SCAN+rVV10 is typically 25 to 35% too narrow, by our tests."], "values": {"powder_d_pm_per_V": 0.17, "largest_d_with_pump_and_harmonic_polarised_alike_pm_per_V": 0.23, "light_polarised_for_that_d": "at θ = 55° from z and φ = 45° from x", "d_pm_per_V": {"d14": 0.2}, "refractive_indices_for_light_polarised": {"across c": 2.158, "along c": 2.139}, "miller_ratio_pm_per_V": 0.004}, "structure": {"cell": {"a": 11.576, "c": 3.884}, "sites": [["Nb", "4e", 0.1255, 0.6255, 0.204], ["O", "4e", 0.1153, 0.6153, 0.7458], ["Br", "4e", 0.3933, 0.8933, 0.7381], ["Br", "8f", 0.1058, 0.8346, 0.2532]], "relaxed_in": "r²SCAN+rVV10", "starting_structure": "a calculated one from the Materials Project"}, "ground_state": {"method": "r²SCAN+rVV10", "program": "dft", "energy_above_hull_meV_per_atom": 0, "magnetic_order": "none"}, "run_times": {"this_property": ["r²SCAN DFPT Raman tensors and χ⁽²⁾ with their ground state (20 atoms, 24 k-points, 81-point k-mesh for the density and further k-points of its own for the field's response): 2.6 min on 16 vCPUs (AMD EPYC)."]}}